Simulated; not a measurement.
{"formula": "MgCoP2O7", "space_group": "P-1", "property": "electric field gradients and quadrupole couplings", "method": {"name": "r²SCAN+U (U = 2.3 eV on Co)", "program": "dft", "known_error": "In our tests on 74 crystals, none a known magnet or with a U, 83 quadrupole couplings lay typically 10% from the measured ones, but small ones can be far off, and in four salts with nearly degenerate d orbitals Fe's Mössbauer splittings were mostly 1.6 to 3 times too large."}, "notes": ["The gradients are for atoms at rest. Vzz is the tensor's principal value of largest size. A coupling is the size of eQVzz/h, for the isotope's tabulated quadrupole moment Q (Stone, IAEA, INDC(NDS)-0833, 2021). A site's number counts its element's sites in the structure's order.", "The gradients are those of the magnetic state, whose order, uneven filling of the orbitals or slight distortion can give a site a gradient or an asymmetry that the structure's symmetry forbids. Where it makes a site's atoms differ, the largest is given. An NQR line leaves out the hyperfine field of that order, which would split it.", "The remaining notes are on the crystal's structure and ground state.", "In our tests on oxides, the gap in r²SCAN with a U missed measured ones by 0.5 eV on average, and was about as often too wide as too narrow.", "r²SCAN+U can choose the wrong magnetic order, or give one to a crystal that really has none."], "caution": "Some of these results are doubtful; see the notes after them.", "values": {"sites": {"Mg": {"Vzz_1e21_V_per_m2": -1.07, "asymmetry": 0.6, "isotope": "25Mg", "quadrupole_coupling_size_MHz": 5.13, "highest_NQR_line_MHz": 1.45}, "Co": {"Vzz_1e21_V_per_m2": -8.0, "asymmetry": 0.9, "Vzz_axis": "at 79° to its shortest bond (to O)", "isotope": "59Co", "quadrupole_coupling_size_MHz": 81.2, "highest_NQR_line_MHz": 15.9}, "P1": {"Vzz_1e21_V_per_m2": 5.58, "asymmetry": 0.18}, "P2": {"Vzz_1e21_V_per_m2": 6.32, "asymmetry": 0.26}, "O1": {"Vzz_1e21_V_per_m2": 9.5, "asymmetry": 0.54, "isotope": "17O", "quadrupole_coupling_size_MHz": 5.88, "highest_NQR_line_MHz": 1.68}, "O2": {"Vzz_1e21_V_per_m2": 9.19, "asymmetry": 0.42, "isotope": "17O", "quadrupole_coupling_size_MHz": 5.69, "highest_NQR_line_MHz": 1.65}, "O3": {"Vzz_1e21_V_per_m2": 9.54, "asymmetry": 0.37, "isotope": "17O", "quadrupole_coupling_size_MHz": 5.91, "highest_NQR_line_MHz": 1.73}, "O4": {"Vzz_1e21_V_per_m2": 10.1, "asymmetry": 0.37, "isotope": "17O", "quadrupole_coupling_size_MHz": 6.24, "highest_NQR_line_MHz": 1.82}, "O5": {"Vzz_1e21_V_per_m2": 9.38, "asymmetry": 0.51, "isotope": "17O", "quadrupole_coupling_size_MHz": 5.8, "highest_NQR_line_MHz": 1.66}, "O6": {"Vzz_1e21_V_per_m2": 14.3, "asymmetry": 0.29, "isotope": "17O", "quadrupole_coupling_size_MHz": 8.87, "highest_NQR_line_MHz": 2.62}, "O7": {"Vzz_1e21_V_per_m2": 8.85, "asymmetry": 0.74, "isotope": "17O", "quadrupole_coupling_size_MHz": 5.48, "highest_NQR_line_MHz": 1.51}}}, "structure": {"cell": {"a": 5.444, "b": 6.373, "c": 7.322, "alpha": 82.21, "beta": 86.87, "gamma": 71.97}, "sites": [["Mg", "2i", 0.1681, 0.3426, 0.3503], ["Co", "2i", 0.2476, 0.8365, 0.8041], ["P", "2i", 0.2696, 0.8043, 0.3856], ["P", "2i", 0.3064, 0.3139, 0.9077], ["O", "2i", 0.1107, 0.0448, 0.3291], ["O", "2i", 0.107, 0.6483, 0.4292], ["O", "2i", 0.1421, 0.5463, 0.8286], ["O", "2i", 0.1895, 0.1334, 0.889], ["O", "2i", 0.391, 0.3114, 0.1043], ["O", "2i", 0.4267, 0.727, 0.2051], ["O", "2i", 0.4526, 0.7835, 0.5427]], "relaxed_in": "r²SCAN+U (U = 2.3 eV on Co)", "starting_structure": "a calculated one from the Alexandria database"}, "ground_state": {"method": "r²SCAN+U", "program": "dft", "energy_above_hull_meV_per_atom": 1, "magnetic_order": "antiferromagnetic"}, "notes_on_the_results": {"notes": ["By Löwdin's projections, Co's d orbitals hold 7.20 electrons, and dxy + dx²−y² − (dxz + dyz)/2 − dz² is −0.25, with z along the axis of Vzz. These counts move charge from anions to cations, so they compare only between sites with like neighbours, and to about 0.03 electron. A positive imbalance makes Vzz more positive, but uneven p orbitals, which aren't counted, often outweigh it.", "Where the asymmetry is near 1, Vzz's sign and axis say little.", "The remaining notes are on the crystal's structure and ground state.", "The electrons with a U may settle in several states, and this is the lowest that a search found in this cell."]}, "run_times": {"this_property": ["r²SCAN+U single point with electric field gradients (44 atoms, 90 k-points, spin-polarised): 66 s on 16 vCPUs (AMD EPYC).", "r²SCAN+U single point (44 atoms, 90 k-points, spin-polarised): 84 s on 16 vCPUs (AMD EPYC).", "Together these used 40 vCPU-minutes."]}}